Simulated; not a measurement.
{"formula": "AgNO3", "space_group": "R3c", "property": "point defect", "of": {"defect": "Ho on Ag's site"}, "method": {"name": "r²SCAN supercell at one k-point, searched from several starting structures in PBEsol, corrected for its size, and set against HSE06's band edges, with the 4f electrons of Ho held in the core, as many as Ho³⁺ has", "program": "VASP 6.6.1, with our DFT code for the band edges and the permittivity, and pydefect 0.10.1 for the correction", "known_error": "This sort of defect wasn't checked systematically, but donors' levels deeper than 0.1 eV were 0.4 eV from measured ones on average, and anion vacancies' 0.6 eV; any level at which the 4f shell of Ho gains or loses an electron is missing, and so is any charge that needs one; formation energies were 0.5 eV off for Schottky and Frenkel pairs, nearly all in halides, and a like calculation of neutral oxygen vacancies was 0.8 eV off."}, "notes": ["Charges from +2 to 0 were calculated, in a supercell of 60 atoms whose images lie 9.6 Å apart. There, at one mean-value k-point, away from Γ, VASP relaxed twelve defect structures with PBEsol, and then, with r²SCAN, the best at each charge that the defect held. A relaxation stops, often at its first step in the second functional, once it is predicted to gain under 4 meV more in the first or 8 meV in the second, and that gain is counted. One that runs out of steps may have up to 50 meV left. The size correction (after Kumagai and Oba) uses a static permittivity of 7.4 to 7.5 by axis.", "The remaining notes are on the crystal's structure and ground state.", "r²SCAN puts Cu's and Ag's filled d levels too high, so such a compound's gap is typically 0.8 to 1.5 eV too narrow, and can close."], "caution": "Some of these results are doubtful; see the notes after them.", "structure": {"cell": {"a": 5.155, "c": 16.388}, "sites": [["Ag", "6a", 0, 0, 0], ["N", "6a", 0, 0, 0.2246], ["O", "18b", 0.1263, 0.3981, 0.3907]], "relaxed_in": "r²SCAN", "starting_structure": "a calculated one from the Materials Project"}, "values": {"host_band_gap_eV": 3.58, "stable_charges": [2, 1, 0], "further_charges_may_be_stable": true, "transition_levels": [{"charges": "+2/+1", "above_valence_band_eV": 1.83, "below_conduction_band_eV": 1.75}, {"charges": "+1/0", "above_valence_band_eV": 3.51, "below_conduction_band_eV": 0.07, "kind": "probably a shallow donor"}], "formation_energy_with_fermi_level_at_valence_band_top_eV": {"+2": -0.73, "+1": 1.1, "0": 4.61}, "formation_energy_with_fermi_level_in_mid_gap_eV": 2.85, "growth_for_these_energies": {"chemical_potentials_from_elements_at_0_K_eV": {"Ho": -9.86, "Ag": -0.24}, "in_equilibrium_with": ["N₂ gas at 1000 K and 1 bar", "solid AgO from the Materials Project", "solid HoAg₂O₄ (structure by analogy)"]}, "unpaired_electrons_outside_4f_shells": {"+2": 0, "+1": 1, "0": 2}, "capture_of_a_carrier": {"charge_before": 1, "captures": "hole", "zero_phonon_line_eV": 1.83, "relaxation_energy_eV": 1.35, "mean_phonon_energy_meV": 63, "huang_rhys_factor": null, "classical_barrier_to_nonradiative_capture_eV": 0.04, "emission_peak_if_radiative_eV": null, "emission_width_at_300_K_eV": null}}, "ground_state": {"method": "r²SCAN", "program": "our DFT code", "energy_above_hull_meV_per_atom": 0, "magnetic_order": "none"}, "notes_on_the_results": {"notes": ["Aligned by the mean electrostatic potential, HSE06's valence-band top lies 0.92 eV below r²SCAN's, and its conduction-band bottom 0.50 eV above r²SCAN's, whose gap is 2.16 eV with the supercell's settings. Unless it is said below, a deep level stays put while those edges move, so its depth changes by that edge's shift.", "At a charge of 0 the electron has a wide orbital made of the band's own states, so that electron's energy is counted from the conduction-band bottom, and moves with it from r²SCAN to HSE06.", "At a charge of +2, it has 6 O at 2.26 to 2.31 Å, where Ag had 6 O at 2.41 to 2.55 Å. At a charge of +1, with one unpaired electron and 67% of the atoms' spin on one N and one O, it has 7 O at 2.23 to 2.39 Å, where Ag had 6 O at 2.41 to 2.55 Å, and lies 0.4 Å off the site. At a charge of 0, with two unpaired electrons and 50% of the atoms' spin on two N and one O, it has 7 O at 2.20 to 2.40 Å, where Ag had 6 O at 2.41 to 2.55 Å, and lies 0.3 Å off the site.", "By these energies the crystal can't form from N₂ and O₂ at 1000 K and 1 bar (−1.03 eV for N and −1.10 eV for O), so the growth that needs the least of those gases is taken, whether or not it is the best.", "At a charge of +1 the defect can capture a hole from the valence-band top, which frees 1.83 eV. The atoms then move, by 8.6 amu^½ Å in mass-weighted distance, and give 1.35 eV to phonons, so the emission peaks at 0.48 eV. Of that relaxation, 0.16 eV is the correction for the cell's size, mostly for the ions' polarisation beyond it. The motion and its forces are only those within the cell. By the forces that set off that motion, the phonons' mean energy is 63 meV, and so the Huang–Rhys factor is 21. That makes the band 0.69 eV wide at half its height in the cold, and 0.75 eV at 300 K. The two states' parabolas cross 0.04 eV up, which is the classical barrier to capture without light. Any error in HSE06's gap passes into these energies. Stiff modes rule the phonons' mean energy, and far softer ones the atoms' motion, so that Huang–Rhys factor can't be trusted. This isn't the light of a transition within Ho's own d or f shells, which wasn't calculated. By these energies so much of what the capture frees goes to phonons that it would hardly give light, so its peak and width are only for information. The hole is taken from its band's edge, though by this method it first traps itself in this crystal, by 0.73 eV, which would lower the zero-phonon line by as much. In our tests in GaN, this method's emission peaks were 0.15 to 0.9 eV too low.", "The 4f electrons of Ho are held in the core, so any band edge, level or trapping that they would bring is left out. No run was made at a negative charge, since the search stops where PBEsol shows no level of the defect's own for more electrons, so such a state isn't ruled out.", "With the Fermi level less than 0.37 eV above the valence-band top its energy is below zero, so it would form until it had pushed the Fermi level back.", "The level (+1/0) is probably shallow, since nearly all of its depth is the correction for the cell's size. Each charge's spin was chosen at a k-point that splits degenerate levels, and in PBEsol unless another came close there, so a higher one may be the true one. Only the nearest neighbours are listed, so longer bonds may be left out. HSE06 often makes so wide a gap too narrow, by a few tenths of an eV or, in the widest, by over 2 eV, so levels may lie further from one edge or both than is given, and one just inside the true gap may be missed. The edges' error also passes into the formation energies of charged states, and of those with a shallow or localised carrier.", "Another form of this crystal is 4 meV per atom lower, so this one may be unstable to a distortion that this supercell can't hold."]}, "run_times": {"this_property": ["Our DFT code, r²SCAN single point (10 atoms, 108 k-points): 4 s on 4 vCPUs (AMD EPYC).", "Our DFT code, HSE06 single point with band energies (10 atoms, 108 k-points, bands at 1 k-point): 16 s on 16 vCPUs (AMD EPYC).", "Our DFT code, r²SCAN single point with band energies (10 atoms, 196 k-points, bands at 4 k-points): 11 s on 4 vCPUs (Intel Xeon).", "Our DFT code, r²SCAN DFPT Γ-point phonons, permittivity and Born charges with their ground state (10 atoms, 128 k-points, further k-points of its own for the field's response): 27 s on 4 vCPUs (AMD EPYC 9R45).", "pydefect, finite-size charge corrections, 10 runs: 2 to 3 s each on 4 vCPUs, summing to 24 s.", "Its runs, timed or not, include those on the perfect crystal, and any on an element, but not those behind its hull of competing phases."]}}